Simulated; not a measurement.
{"formula": "AgV(SO4)2", "space_group": "C2/m", "property": "lattice thermal conductivity", "of": {"temperature_K": 300}, "method": {"name": "the phonons' Boltzmann equation with three-phonon, four-phonon and isotope scattering but none by spins, and wave-like tunnelling between branches, on forces from r²SCAN+U", "program": "The DFT code, phono3py 4.13 and FourPhonon 1.3, with our own scripts for the force constants", "known_error": "In our tests near 300 K, some in PBEsol, crystals that were too anharmonic for this method or had imaginary modes came out at 0.3 to 4 times the measured value."}, "notes": ["The crystal is taken as perfectly ordered, and any mixing of its elements on one kind of site, as in a solid solution, would usually lower the conductivity, and greatly if their masses differ widely.", "The forces are those of the ferromagnetic state that was calculated, at 0 K. Heat that the spins carry is left out, and so is their scattering of phonons. That scattering would lower the lattice's part, above all where the spins are disordered. In our test at 300 K, MnF₂, MnO and MnTe, and NiO and Fe₂O₃ with a U, came out at 0.7 to 1.4 times their measured conductivities, but Cr₂O₃ at 3.4 times.", "An element's sites are numbered in the order in which the structure lists them.", "Wavevectors q are in the reciprocal axes of the conventional cell.", "The remaining notes are on the crystal's structure and ground state.", "In our tests on oxides, the gap in r²SCAN with a U missed measured ones by 0.5 eV on average, and was about as often too wide as too narrow.", "r²SCAN+U can choose the wrong magnetic order, or give one to a crystal that really has none."], "caution": "Some of these results are doubtful; see the notes after them.", "structure": {"cell": {"a": 8.147, "b": 5.187, "c": 7.293, "beta": 88.98}, "sites": [["Ag", "2a", 0, 0, 0], ["V", "2c", 0, 0, 0.5], ["S", "4i", 0.3545, 0, 0.7153], ["O", "4i", 0.239, 0, 0.5628], ["O", "4i", 0.2786, 0, 0.8957], ["O", "8j", 0.0362, 0.2677, 0.3047]], "relaxed_in": "r²SCAN+U (U = 1 eV on V)", "starting_structure": "a calculated one from the Materials Project"}, "values": {"conductivity_W_per_m_K": null}, "ground_state": {"method": "r²SCAN+U", "program": "dft", "energy_above_hull_meV_per_atom": 0, "magnetic_order": "ferromagnetic", "kind_of_order_is_decided_in_this_method": false}, "notes_on_the_results": {"notes": ["Those differ slightly, which adds to the error of any difference between the runs, and can by itself fail a check.", "The conductivity isn't settled, since the calculation gives its phonons a mean width of 8.2% of their frequencies, which is too wide for the method, whose limit is 8%. That width may be the method's error, since the crystal has stiff bonds, with phonons up to 1277 cm⁻¹, and where such bonds swing, as in a molecular ion, this method can overstate four-phonon scattering. Without four-phonon scattering, whose calculated rates are unsure once they are so high, the mean width would be 4.0%. The fitted force constants give no imaginary phonon.", "The solution itself came to 1.36 W/(m K), as a mean over directions. That and the figures below may be far off, and count as no values. In our tests, crystals that were too anharmonic mostly came out at 0.4 to 0.9 times their measured conductivities, but CuI at 4 times. The force constants were fitted to the forces in 118 randomly displaced supercells, with Born charges found by perturbation theory with PBEsol+U, on the crystal as relaxed in that, with a U of 2.4 eV on V.", "By direction, the solution came to 1.32 W/(m K) along a, 2.01 along b and 0.74 along c, and its principal values are 0.69, 1.38 and 2.01. The lowest lies 16° from c.", "The heat capacity is 2.13 MJ/(m³ K). In displacements as large as classical thermal motion's, the cubic forces are 14% of the harmonic ones. The strongest bonds set that figure, which says little of a loosely held atom. Over all the modes, most of which carry little heat, the phonons' widths are on average 8.2% of their frequencies, and would be 4.0% without four-phonon scattering. Four-phonon collisions make 29% of the scattering of those that carry the heat.", "Half of the heat is carried by phonons below 140 cm⁻¹, and nine tenths below 392, in a spectrum that reaches 1277 and whose widest gap runs from 693 to 890. Half is carried by free paths of over 1.4 nm, in modes that hold 7.0% of the heat capacity. Half is carried by phonons that are faster than 2.4 km/s, and half by those that live longer than 0.57 ps. These medians follow whichever modes still carry the heat, so more scattering can raise them. Those figures are of the mean over directions. In the worst one, half of the heat is carried by modes that hold 1.6% of the heat capacity, and the carriers' velocities have a median component that way of 1.4 km/s, and their lifetimes a median of 0.74 ps. In the best, those are 4.6%, 2.1 km/s and 0.55 ps.", "By frequency, in steps of 100 cm⁻¹ from zero, the shares of the heat are 40, 26, 12, 13, 4 and 1%, with 4% above 600. By branch, counted from the lowest at each wavevector, the first 6 carry 7, 11, 10, 8, 5 and 5%, and the other 30 together 54%.", "These are the 8 modes with the largest shares of the heat on this mesh of 630 wavevectors, each with its number of equivalent wavevectors, its frequency, speed and lifetime, and their joint share: branch 2 at q = (0, 1/9, 0), ×2, 22 cm⁻¹, 3.1 km/s, 22 ps, 3.6%; branch 3 at q = (0, 0, 1/7), ×2, 27 cm⁻¹, 4.5 km/s, 8.7 ps, 2.5%; branch 4 at q = (1/5, 0, 1/7), ×2, 36 cm⁻¹, 3.7 km/s, 7.8 ps, 1.6%; branch 3 at q = (1/5, 0, 0), ×2, 42 cm⁻¹, 4.9 km/s, 2.6 ps, 1.2%; branch 1 at q = (0, 1/9, 0), ×2, 20 cm⁻¹, 2.7 km/s, 8.2 ps, 1.0%; branch 4 at q = (1/5, 1/9, 0), ×4, 69 cm⁻¹, 5.3 km/s, 1.1 ps, 1.0%; branch 1 at q = (1/5, 1/9, 0), ×4, 23 cm⁻¹, 2.6 km/s, 4.3 ps, 0.9%; branch 4 at q = (1/5, 0, −1/7), ×2, 57 cm⁻¹, 5.3 km/s, 1.6 ps, 0.7%. The modes nearest Γ also stand for the longer waves that the mesh misses, so their shares, and those of the lowest frequencies, depend on the mesh. The four-phonon rates are sampled at random, so the lifetime and share of a mode that is scattered mostly that way can be far off.", "It would be 43% higher without four-phonon scattering, the same with one isotope of each element, and 1% lower by relaxation times, which treat every collision as resisting the flow. Tunnelling between modes gives 31% of it, or 0.42 W/(m K), which is left out of the shares of the heat above. Our own correction for the longest sound waves, which phono3py's mesh samples poorly, gives 5% of the conductivity. In grains of 100 nm, whose walls scatter every phonon, it is 1.31 W/(m K), or 96% as much. That includes 0.42 W/(m K) of tunnelling, which was calculated again with the walls' scattering added to the modes' widths. Of the heat in those grains, tunnelling aside, half is carried below 150 cm⁻¹ and nine tenths below 397, and the lowest three branches carry 26%. With tunnelling, the conductivity within such a grain is 1.28 W/(m K) along a, 1.92 along b and 0.71 along c. Tunnelling isn't calculated again for the mean values without four-phonon scattering and with one isotope of each element, but is held at 0.42 W/(m K).", "By the fitted force constants, the lowest optical mode at Γ is 37 cm⁻¹, moving the atoms mostly along b, with 68% of its kinetic energy on Ag and 19% on O; and the lowest mode of the waves that double the cell, at q = (1, 0, 1/2), is 18 cm⁻¹, moving the atoms mostly along b, with 78% of its kinetic energy on Ag and 20% on O (17% on O3). Under 40 cm⁻¹ the fit can be off by tens of cm⁻¹, and can hide a weak instability. A mode can be low because its atoms are heavy, so these shares needn't show which atom is held most loosely.", "At 300 K its phonons are strongly damped. Heat then also shifts their frequencies, which is left out, and can change the value by a third or more. The widths and the four-phonon share may be too high, and the conductivity too low, since the crystal has stiff bonds, with phonons up to 1277 cm⁻¹, and where such bonds swing, as in a molecular ion, this method can overstate four-phonon scattering.", "A separate calculation of its harmonic spectrum, by frozen waves, found no imaginary mode at its own wavevectors.", "The remaining notes are on the crystal's structure and ground state.", "The magnetic order is undecided, since the lowest states are too close to rank with confidence.", "The gap depends on the order: in r²SCAN+U and on the same k-points, another state, with opposed spins and no net moment, has a gap that is 0.38 eV wider."]}, "run_times": {"this_property": ["Drawing of randomly displaced supercells: 2 s on 4 vCPUs (Intel Xeon).", "r²SCAN+U single point, 111 runs (spin-polarised): from 15 s (48 atoms, 2×2×2 k-mesh) to 5.4 min (60 atoms, 3×3×3 k-mesh) on 16 vCPUs, summing to 2.3 h.", "r²SCAN+U single point, 10 runs (36 atoms, 2×2×2 k-mesh, spin-polarised): 72 s to 4.2 min each on 4 vCPUs (Intel Xeon), summing to 20 min.", "r²SCAN+U single point (48 atoms, 16 k-points, spin-polarised): 4.1 min on 16 vCPUs (Intel Xeon).", "PBEsol+U single point, 5 runs (12 atoms, spin-polarised): from 11 s (36 k-points, light settings) to 47 s (256 k-points) on 4 vCPUs (Intel Xeon), summing to 1.7 min.", "PBEsol+U search for the lowest filling of the orbitals, 2 runs (12 atoms, 18 k-points, spin-polarised, light settings): 12 to 24 s each on 4 vCPUs (Intel Xeon).", "PBEsol+U relaxation (12 atoms, 64 k-points, spin-polarised, 8 steps): 7 s on 16 vCPUs (AMD EPYC).", "PBEsol+U single point with band energies, 2 runs (12 atoms, 256 k-points, spin-polarised): 12 s (bands at 23 k-points) and 16 s (bands at 125 k-points) on 16 vCPUs (Intel Xeon).", "PBEsol+U DFPT permittivity and Born charges with their ground state (12 atoms, 144 k-points, further k-points of its own for the field's response, spin-polarised): 1.7 min on 16 vCPUs (AMD EPYC).", "phono3py and FourPhonon, phonon Boltzmann transport with three-phonon scattering and randomly sampled four-phonon processes, after a fit of force constants to given forces (12 atoms, 630 three-phonon q-points): 6.1 min on 16 vCPUs (AMD EPYC).", "Together these used 42 vCPU-hours."]}}